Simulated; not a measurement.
{"formula": "Sr4CoRuO8", "space_group": "Cmmm", "property": "refractive index and optical absorption", "method": {"name": "r²SCAN+U by independent particles, moved to HSE06's gap, without excitons, local fields, phonons or spin–orbit coupling", "program": "dft", "known_error": "We have no test on magnets, and in our tests on 54 other crystals with direct gaps over 1.2 eV, it missed the refractive index measured below the gap by 3% on average."}, "notes": ["The onsets share the error of HSE06's gap. In our tests on 44 magnetic insulators of 3d metals, HSE06 missed the measured gap, mostly an edge of absorption, by 0.7 eV on average, and was usually too wide.", "The remaining notes are on the crystal's structure and ground state.", "r²SCAN+U can choose the wrong magnetic order, or give one to a crystal that really has none."], "caution": "Some of these results are doubtful; see the notes after them.", "values": {"refractive_index_at_long_wavelengths": 2.18, "electronic_permittivity": 4.76, "refractive_index_at_589_nm": 2.31, "refractive_index_at_589_nm_by_polarisation": {"along a": 2.28, "along b": 2.36, "along c": 2.28}, "birefringence_at_long_wavelengths": 0.059, "birefringence_at_589_nm": 0.076, "abbe_number": null, "onset_of_direct_absorption_at_1_per_μm_eV": 2.82, "onset_above_band_gap_eV": 0.26, "onset_of_direct_absorption_at_10_per_μm_eV": 3.54, "direct_absorption_at_589_nm_per_μm": 0, "efficiency_of_an_ideal_solar_cell_0.5_μm_thick_by_direct_absorption_percent": 6.2}, "structure": {"cell": {"a": 5.569, "b": 12.38, "c": 5.567}, "sites": [["Sr", "4i", 0, 0.357, 0], ["Sr", "4j", 0, 0.1415, 0.5], ["Co", "2a", 0, 0, 0], ["Ru", "2c", 0.5, 0, 0.5], ["O", "4i", 0, 0.1567, 0], ["O", "4j", 0, 0.3391, 0.5], ["O", "8o", 0.2553, 0, 0.2553]], "relaxed_in": "r²SCAN+U (U = 2.3 eV on Co)", "starting_structure": "a guess, made by putting other elements into another crystal's structure, and relaxing or resizing it with learned potentials"}, "ground_state": {"method": "r²SCAN+U", "program": "dft", "energy_above_hull_meV_per_atom": 0, "magnetic_order": "antiferromagnetic", "kind_of_order_is_decided_in_this_method": false}, "notes_on_the_results": {"notes": ["Every transition is moved up by 1.42 eV, which makes the least direct gap 2.66 eV, as in HSE06. The band gap in HSE06 is 2.57 eV, and without phonons nothing is absorbed between the two.", "The transition across r²SCAN+U's least direct gap is weak: its Kane energy 2|p|²/m is 0.02 eV, as a mean over polarisations (0.00 along a, 0.05 along b and 0.00 along c). That is summed over the 2 transitions within about 0.03 eV of the lowest. The first transition at that point whose mean Kane energy is 1 eV or more lies 1.69 eV higher.", "Some polarisation reaches 1 per μm at 2.80 eV, and at 2.97 eV all of them do, a spread of 0.17 eV. By axis, it is first reached at 2.97 eV along a, 2.80 eV along b and 2.96 eV along c.", "Up to 10 eV, the mean ε₂, smoothed by 0.1 eV, has peaks of 6.4 at 4.0 eV, 3.1 at 5.9 eV, 3.5 at 7.1 eV and 3.9 at 8.1 eV.", "The mean index rises by 0.1262 from 656 to 486 nm, for an Abbe number of 10.4, which doesn't count, since the crystal absorbs at or near those wavelengths.", "Sunlight (AM1.5G) offers 5.4 mA/cm² above the band gap of 2.57 eV, of which a film 500 nm thick on a mirror, with no reflection at its front, absorbs 3.0 by direct transitions. With only the radiative loss of a perfect absorber with that gap, a film's efficiency would be 6.2%. That is as uncertain as the absorption near the edge.", "The shift exceeds the gap that it corrects, so the strength of the absorption near the edge is uncertain. Where that absorption is strong, the index is uncertain too, even at long wavelengths. In a magnet one shift for all transitions is crude, and those within an ion's own shell, which colour many such crystals, are missing.", "HSE06 can hold up moments and open a false gap in a compound of a 4d or 5d metal that is really a metal, as many ruthenates and molybdates are.", "The remaining notes are on the crystal's structure and ground state.", "The crystal has moments on Ru, which has no U, and in our tests on such compounds the gap in r²SCAN+U was typically a third of HSE06's.", "The ground state leaves out spin–orbit coupling, which is strong on Ru, and can change or remove the moments, and with them the order and any gap."]}, "run_times": {"this_property": ["HSE06 single point with band energies (28 atoms, 18 k-points, bands at 8 k-points, spin-polarised): 36 s on 16 vCPUs (AMD EPYC).", "r²SCAN+U single point with independent-particle optics (28 atoms, 100 k-points, 50-point k-mesh for the optics, 264 bands, k·p interpolation between the k-points, spin-polarised): 1.7 min on 16 vCPUs (AMD EPYC).", "r²SCAN+U single point with independent-particle optics (28 atoms, 100 k-points, 1 k-point for the optics, 96 empty bands, spin-polarised): 41 s on 16 vCPUs (AMD EPYC).", "Together these used 47 vCPU-minutes."]}}